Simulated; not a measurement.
{"material": "amorphous SiO₂/largely crystalline HfO₂ with an oxide layer of 75% Sn and 25% Mo", "family": "dipole layers between amorphous silica and largely crystalline hafnia", "design": {"dopant": "Sn", "codopant": "Mo", "share": 25}, "added_cations_1e14_per_cm2": {"Mo": 1.81, "Sn": 5.44}, "method": "Learned potentials made this structure. NEP89 quenched the two films, and PET-MAD relaxed them, and then, with every mass set to 25 u, melted the middle of the stack at 5000 K, held it at 3200 K for 4.5 ps, cooled it to 1400 K in 9 ps and then to 100 K, and relaxed it. r²SCAN at 500 eV (PAW, Γ point, dipole correction) then relaxed it for up to 12 steps, towards 0.12 eV/Å. Atoms tagged 0 stayed where the potentials put them, and those tagged 2 moved as one body. The undoped stacks' and crystalline oxides' values were calculated beforehand in the DFT code, with the same PAW files. A threshold shift is the vacuum step of a blank, which is the same stack with a layer of HfO₂, less this stack's.", "check_against_measurements": "This method missed its check: for six elements, differences between mean shifts were 0.32 V off, where 0.25 was allowed and predicting no change gives 0.44. That supports a large change's direction, and not its size. The other quantities are unchecked. No measured shift was compared for Mo. No measured shift was compared for Sn.", "limits": "There is no silicon channel, gate metal or fixed charge, and the layer was put at the interface by hand. The potentials have no explicit long-range electrostatics. PET-MAD's energies favour large dipoles more than r²SCAN's do, so it probably exaggerates differences between layers. The slab's free faces can set its gap. The melt's height is fixed by an assumed volume for each oxide, which the added thickness mostly repeats.", "note": "This is one small glass. Its step scatters from glass to glass by 0.6 to 1.2 V, depending on the layer, so only the mean of many is a prediction. A state's shares are as the DFT code divides it among the atoms, and another division would give other shares.", "zero_of_the_shifts": "The blank only adds HfO₂ to HfO₂, which should shift nothing, yet its vacuum step lies 0.26 ± 0.05 V from that of the stack with no layer, for an unknown cause. So the zero of these shifts is unsure by about that much, and those from the blank were mostly more negative than the measured ones. This layer's mean shift is negative from the blank and positive from the stack with no layer, so the calculation doesn't show which way it moves a threshold.", "threshold_shift_of_all_cells_V": {"mean": -0.128, "standard_error": 0.074, "cells": 120, "mean_from_the_stack_with_no_layer": 0.146}, "r2SCAN": {"vacuum_step_hafnia_less_silica_eV": -0.951, "slab_gap_eV": 2.429, "highest_filled_state_shares": {"Si": 0.0, "O": 0.95, "Hf": 0.05, "Sn": 0.01, "Mo": 0.0}, "lowest_empty_state_shares": {"Si": 0.02, "O": 0.54, "Hf": 0.02, "Sn": 0.32, "Mo": 0.1}, "threshold_shift_V": -1.07, "largest_force_left_eV_per_angstrom": 0.105, "dopants": {"Mo": {"effective_coordination_number": 3.96, "oxygen_bond_angstrom": 1.782, "share_of_its_oxygens_on_Si": 0.0, "share_of_its_oxygens_on_Hf": 0.44}, "Sn": {"effective_coordination_number": 4.81, "oxygen_bond_angstrom": 2.026, "share_of_its_oxygens_on_Si": 0.26, "share_of_its_oxygens_on_Hf": 0.52}}, "Si_O_Si_bridges": 45, "oxygens_on_one_Si": 6, "O_O_bonds": 0}, "structure_from_the_learned_potentials": {"cell_angstrom": [10.5, 10.5, 30.0], "elements": "Si O O Si O O Si O O O O O O O O O O O Si Si O Si O O O O Si Si O O Si O O Si Si O Si O Si Si O O O O Si Si O O O O O O O Si Si O O O Si Si Si O O Si O O O Si O O O Si O Hf Hf O Hf O O O Hf O O Hf O O O O O O Hf Hf Hf O O O O Hf O Hf Hf O O Hf Hf O O Hf O Hf Hf O Hf O Hf O Hf O O O O O Hf O O Hf O O O Hf O O O O O O O O O O O Hf O Hf Sn O Mo O O Sn O O O Sn O Mo O O O O Sn O O O Sn Sn O O O O", "tags": "11011001011100100110111101100100010001010000011110010010001101101000101011122212211221222112121122221112122112222112111122112212112121122122111211111111111111111111111111", "positions_angstrom": [[4.08, 10.02, 11.685], [1.795, 6.743, 11.955], [6.627, 9.704, 5.549], [9.612, 1.186, 10.987], [9.299, 8.272, 9.995], [6.718, 4.893, 7.743], [4.509, 2.993, 8.456], [5.872, 2.946, 9.326], [7.6, 8.615, 7.841], [5.302, 6.443, 15.02], [6.107, 5.828, 12.078], [7.036, 9.638, 10.22], [5.556, 5.339, 5.406], [1.045, 4.351, 6.067], [3.338, 6.837, 9.855], [8.348, 3.036, 8.407], [1.243, 9.675, 5.68], [7.653, 4.599, 10.327], [0.531, 3.479, 14.042], [0.204, 8.68, 6.457], [3.671, 8.47, 11.936], [7.075, 10.374, 11.66], [2.919, 0.39, 12.422], [0.89, 4.975, 13.392], [4.457, 6.346, 7.526], [8.052, 1.174, 11.419], [2.575, 7.745, 10.968], [7.862, 9.688, 6.626], [9.864, 2.401, 6.37], [1.449, 2.502, 13.159], [4.021, 10.445, 8.566], [7.293, 3.114, 5.958], [2.915, 6.08, 5.433], [0.992, 3.098, 10.037], [3.371, 5.82, 8.588], [4.822, 3.277, 6.877], [7.117, 3.914, 8.987], [10.042, 0.218, 9.752], [1.555, 5.878, 6.322], [7.46, 5.945, 11.215], [3.652, 4.265, 9.006], [3.831, 10.454, 5.446], [1.917, 5.953, 7.904], [3.85, 1.557, 8.655], [6.113, 4.17, 6.404], [1.634, 1.291, 12.102], [7.115, 7.051, 10.061], [3.464, 4.761, 12.788], [4.066, 9.965, 10.063], [1.891, 1.73, 6.299], [5.171, 9.845, 7.584], [1.921, 1.882, 10.612], [8.015, 0.734, 7.115], [0.844, 2.901, 6.803], [2.024, 5.171, 12.185], [9.223, 9.119, 5.948], [2.683, 10.059, 7.73], [0.941, 3.118, 8.417], [0.074, 9.179, 9.61], [7.758, 8.397, 9.464], [2.395, 0.167, 6.244], [6.028, 3.463, 14.419], [2.605, 1.769, 19.568], [8.362, 2.306, 6.936], [1.437, 8.784, 10.408], [4.749, 7.971, 5.527], [0.517, 7.113, 6.065], [4.431, 6.442, 5.912], [1.526, 4.43, 10.818], [0.293, 8.938, 8.064], [10.018, 2.721, 10.64], [5.069, 9.499, 5.985], [0.068, 2.924, 18.55], [3.985, 0.369, 19.099], [6.432, 1.979, 20.49], [3.624, 9.114, 22.774], [4.742, 7.365, 23.063], [6.107, 0.362, 24.536], [10.197, 5.512, 18.775], [3.623, 5.619, 22.775], [4.74, 0.364, 23.061], [2.134, 3.974, 20.591], [0.934, 3.245, 15.547], [7.405, 9.108, 24.164], [3.624, 2.116, 22.773], [4.63, 5.532, 19.128], [8.875, 5.611, 22.775], [6.151, 2.108, 22.577], [8.549, 0.358, 24.586], [10.171, 7.375, 20.826], [8.803, 7.164, 19.107], [2.157, 9.112, 24.168], [0.903, 5.541, 20.496], [3.3, 3.866, 24.587], [4.949, 0.384, 20.923], [4.952, 3.816, 20.967], [8.549, 3.857, 24.585], [4.739, 3.867, 23.061], [8.554, 7.36, 24.592], [7.402, 2.108, 24.162], [10.328, 8.05, 16.389], [8.104, 9.134, 19.022], [0.391, 0.276, 18.774], [2.154, 2.114, 24.163], [3.915, 7.491, 19.166], [0.858, 3.865, 24.537], [8.876, 9.108, 22.774], [0.799, 9.144, 20.152], [2.183, 6.913, 19.943], [9.993, 7.36, 23.066], [9.989, 3.86, 23.062], [0.905, 9.103, 22.584], [7.404, 5.609, 24.164], [10.487, 0.346, 21.05], [6.536, 9.155, 20.512], [3.306, 7.367, 24.594], [0.803, 2.112, 20.322], [7.434, 7.284, 20.609], [9.241, 9.926, 16.446], [7.506, 0.361, 20.793], [6.153, 9.106, 22.58], [6.112, 7.36, 24.537], [3.645, 3.684, 19.303], [10.088, 3.806, 20.896], [6.108, 3.863, 24.535], [2.154, 5.615, 24.167], [2.693, 9.376, 19.685], [0.901, 2.108, 22.579], [0.061, 8.217, 18.385], [0.609, 4.373, 17.127], [6.152, 5.61, 22.579], [7.596, 5.492, 18.869], [0.902, 5.608, 22.581], [7.946, 1.37, 14.945], [9.4, 3.764, 13.925], [3.3, 0.366, 24.586], [8.874, 2.107, 22.771], [4.96, 7.395, 20.92], [0.863, 7.359, 24.542], [0.858, 0.364, 24.536], [1.373, 9.168, 15.647], [6.227, 5.525, 20.45], [7.429, 3.738, 20.551], [9.99, 0.359, 23.062], [7.854, 3.333, 15.197], [8.445, 7.259, 16.98], [3.117, 9.249, 16.105], [3.556, 0.204, 17.058], [9.364, 8.104, 14.532], [8.219, 9.942, 14.693], [7.718, 5.632, 14.979], [4.048, 9.194, 14.702], [7.926, 1.881, 18.714], [9.452, 6.096, 14.008], [5.522, 0.123, 12.104], [6.738, 7.107, 16.045], [2.408, 4.396, 17.849], [8.846, 3.832, 16.846], [7.774, 9.53, 12.836], [3.345, 7.813, 17.149], [8.995, 0.26, 18.297], [0.157, 6.083, 15.783], [6.713, 8.814, 15.516], [8.765, 6.192, 12.155], [8.734, 3.793, 18.971], [5.245, 5.068, 13.613], [5.885, 7.059, 17.504], [5.074, 2.154, 18.898], [5.212, 9.185, 18.952], [0.135, 0.621, 12.165]]}, "structure_after_r2SCAN": {"cell_angstrom": [10.5, 10.5, 30.0], "elements": "Si O O Si O O Si O O O O O O O O O O O Si Si O Si O O O O Si Si O O Si O O Si Si O Si O Si Si O O O O Si Si O O O O O O O Si Si O O O Si Si Si O O Si O O O Si O O O Si O Hf Hf O Hf O O O Hf O O Hf O O O O O O Hf Hf Hf O O O O Hf O Hf Hf O O Hf Hf O O Hf O Hf Hf O Hf O Hf O Hf O O O O O Hf O O Hf O O O Hf O O O O O O O O O O O Hf O Hf Sn O Mo O O Sn O O O Sn O Mo O O O O Sn O O O Sn Sn O O O O", "tags": "11011001011100100110111101100100010001010000011110010010001101101000101011122212211221222112121122221112122112222112111122112212112121122122111211111111111111111111111111", "positions_angstrom": [[4.03, 9.96, 11.67], [1.751, 6.632, 12.016], [6.627, 9.704, 5.549], [9.555, 1.039, 11.024], [9.243, 8.091, 9.934], [6.718, 4.893, 7.743], [4.509, 2.993, 8.456], [5.873, 2.945, 9.323], [7.6, 8.615, 7.841], [4.832, 5.883, 14.962], [5.892, 5.686, 11.976], [7.021, 9.604, 10.188], [5.556, 5.339, 5.406], [1.045, 4.351, 6.067], [3.306, 6.785, 9.887], [8.348, 3.036, 8.407], [1.243, 9.675, 5.68], [7.644, 4.593, 10.318], [0.305, 3.304, 14.003], [0.204, 8.68, 6.457], [3.593, 8.425, 11.929], [7.022, 10.23, 11.678], [2.9, 0.366, 12.409], [0.665, 4.832, 13.414], [4.457, 6.346, 7.526], [8.026, 1.022, 11.553], [2.504, 7.641, 11.012], [7.862, 9.688, 6.626], [9.864, 2.401, 6.37], [1.342, 2.429, 13.145], [4.021, 10.445, 8.566], [7.293, 3.114, 5.958], [2.915, 6.08, 5.433], [0.882, 3.028, 10.029], [3.371, 5.82, 8.588], [4.822, 3.277, 6.877], [7.117, 3.914, 8.987], [9.922, 0.053, 9.794], [1.555, 5.878, 6.322], [7.287, 5.903, 11.194], [3.652, 4.265, 9.006], [3.831, 10.454, 5.446], [1.917, 5.953, 7.904], [3.85, 1.557, 8.655], [6.113, 4.17, 6.404], [1.596, 1.234, 12.088], [6.967, 7.031, 10.056], [3.249, 4.5, 12.689], [4.042, 9.939, 10.053], [1.891, 1.73, 6.299], [5.171, 9.845, 7.584], [1.864, 1.855, 10.606], [8.015, 0.734, 7.115], [0.844, 2.901, 6.803], [1.818, 5.043, 12.205], [9.223, 9.119, 5.948], [2.683, 10.059, 7.73], [0.941, 3.118, 8.417], [0.007, 9.042, 9.614], [7.7, 8.333, 9.45], [2.395, 0.167, 6.244], [5.803, 2.99, 14.007], [1.816, 1.191, 19.535], [8.362, 2.306, 6.936], [1.353, 8.653, 10.434], [4.749, 7.971, 5.527], [0.517, 7.113, 6.065], [4.431, 6.442, 5.912], [1.296, 4.392, 10.806], [0.293, 8.938, 8.064], [9.924, 2.563, 10.603], [5.069, 9.499, 5.985], [-0.671, 2.36, 18.536], [3.194, -0.226, 19.116], [5.622, 1.411, 20.501], [2.772, 8.492, 22.779], [3.889, 6.744, 23.068], [5.254, -0.259, 24.54], [9.433, 4.948, 18.79], [2.77, 4.997, 22.78], [3.887, -0.258, 23.065], [1.337, 3.346, 20.653], [0.525, 2.929, 15.52], [6.553, 8.486, 24.169], [2.772, 1.495, 22.778], [3.883, 4.972, 19.115], [8.022, 4.99, 22.78], [5.298, 1.487, 22.582], [7.697, -0.264, 24.591], [9.33, 6.741, 20.857], [8.026, 6.576, 19.115], [1.304, 8.491, 24.173], [0.115, 4.917, 20.514], [2.448, 3.244, 24.592], [4.15, -0.218, 20.928], [4.139, 3.222, 20.97], [7.697, 3.235, 24.59], [3.887, 3.245, 23.066], [7.702, 6.738, 24.597], [6.549, 1.486, 24.166], [9.752, 7.595, 16.514], [7.304, 8.523, 19.016], [-0.361, -0.292, 18.829], [1.302, 1.493, 24.168], [3.073, 6.889, 19.24], [0.006, 3.243, 24.542], [8.024, 8.486, 22.779], [0.022, 8.525, 20.252], [1.36, 6.375, 20.087], [9.141, 6.738, 23.071], [9.137, 3.238, 23.066], [0.053, 8.481, 22.589], [6.552, 4.987, 24.169], [9.632, -0.266, 21.062], [5.721, 8.55, 20.525], [2.453, 6.745, 24.599], [0.011, 1.501, 20.318], [6.611, 6.676, 20.585], [8.587, 9.408, 16.566], [6.705, -0.221, 20.711], [5.3, 8.484, 22.585], [5.26, 6.738, 24.542], [2.852, 3.087, 19.354], [9.266, 3.188, 20.875], [5.256, 3.241, 24.54], [1.301, 4.993, 24.172], [1.891, 8.815, 19.72], [0.048, 1.486, 22.584], [-0.681, 7.642, 18.495], [-0.112, 3.865, 17.14], [5.3, 4.988, 22.584], [6.834, 4.894, 18.83], [0.05, 4.987, 22.586], [7.677, 0.94, 14.83], [9.153, 3.501, 13.811], [2.448, -0.256, 24.59], [8.021, 1.486, 22.776], [4.146, 6.785, 20.949], [0.01, 6.738, 24.547], [0.006, -0.257, 24.541], [0.754, 8.719, 15.704], [5.441, 4.932, 20.444], [6.624, 3.161, 20.521], [9.138, -0.263, 23.067], [7.526, 2.898, 14.974], [7.849, 6.702, 16.956], [2.493, 8.622, 16.146], [2.984, -0.416, 17.053], [8.926, 7.715, 14.604], [7.806, 9.49, 14.698], [7.263, 5.202, 14.809], [3.429, 8.462, 14.756], [7.166, 1.339, 18.678], [9.052, 5.758, 14.024], [5.478, 0.017, 12.12], [6.202, 6.66, 15.977], [1.61, 3.968, 18.009], [8.24, 3.337, 16.766], [7.634, 9.226, 12.772], [2.554, 7.178, 17.213], [8.223, -0.316, 18.425], [-0.394, 5.647, 15.853], [6.228, 8.342, 15.342], [8.549, 6.138, 12.178], [7.988, 3.215, 18.952], [5.071, 4.701, 13.417], [5.28, 6.664, 17.385], [4.287, 1.564, 18.916], [4.396, 8.552, 18.993], [0.133, 0.505, 12.152]]}, "run_times": ["melt and quench of 2 cells with the learned potential PET-MAD, 64 runs (170 atoms): 3,435 to 5,877 s each on 4 vCPUs (AMD EPYC, Intel Xeon).", "r²SCAN relaxation, 128 runs (170 atoms): 149 to 1,060 s each on 16 vCPUs (AMD EPYC, Intel Xeon).", "HSE06 single point, 3 runs (170 atoms): 478 to 799 s each on 16 vCPUs (AMD EPYC, Intel Xeon)."]}